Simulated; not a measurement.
{"step": "MoOF4* + B* → MoOF3* + BF*", "face": "Mo(110)", "about": "Part of a network of reactions for the thermal atomic layer deposition of Mo on itself. The slab was cut from the crystal at rev-vdW-DF2's lattice (a = 3.149 Å), and is 6.7 Å thick, with its lowest 50% of atoms held. In rev-vdW-DF2's tests of this slab with Cl, CO and an adatom, a finer k-mesh than the energies' moved an energy of adsorption by up to 0.03 eV (1.5%), a wider cell (where the site was the same) by 0.02 eV (0.8%), and more held layers by 0.02 eV (0.9%), where the percentages are of those energies' mean size. ", "method": "Plane-wave PAW DFT in our DFT code. rev-vdW-DF2 made the structures and vibrations, from starts that learned potentials proposed, and r²SCAN+rVV10, optB88-vdW and RPBE are single points on those structures. optB88-vdW is close kin to rev-vdW-DF2, so their agreement shows little, and RPBE has no dispersion, so it binds large fragments too weakly. A star marks what is adsorbed. Each fragment is alone in its cell on a clean face, where a film that grows is crowded and rough. Energies are electronic, with no zero-point energy unless they say so. The slab is Mo64, with its lowest 32 atoms held, in a cell of 1.12 nm² by 22.5 Å, with a dipole correction. Its k-mesh is 2×2 shifted for structures and 3×3 for energies, which are extrapolated from a Gaussian smearing of 0.2 eV. Each energy had a search for lower electronic states. rev-vdW-DF2's also tested for a magnet, and the other methods have spin only where it found one. Wavenumbers are with the slab held still, so by the reduced mass the stretch of a bond to one of its atoms is too low, by up to about half where that atom is much the lighter. Reactants and products are each at their lowest found, and apart, from runs that aren't among those timed here. For a metal complex that any cycle doses, a whole silane, H2, O2, O3 and N2O, that is only among the forms in which it lands from the gas. Atoms count as bonded within 1.22 times the sum of their covalent radii plus 0.1 Å, and hollows of different stacking aren't told apart.", "search": "The learned potential PET-MAD began 18 scans and 40 guesses with the bonds half made, and refined the lowest, which it also tried at 24 other places. Another learned potential climbed from 32 copies of the lowest tops. DFT tried 3 of the lowest paths, and a lower one may exist. Moves between sites and conformers are taken to be faster than the step. One calculator jumped between all these structures, which is the likely cause of any warning on its trajectory's energy.", "known_errors": ["Against 15 barriers of small molecules on Ru, Rh, Ir and NiAl, derived from measurements (three are those of functionals that match molecular beams, one of them RPBE), the mean absolute error was 0.41 eV (46% of the mean size) in rev-vdW-DF2, 0.50 (55%) in r²SCAN+rVV10, 0.35 (39%) in optB88-vdW and 0.16 (18%) in RPBE. On average rev-vdW-DF2 put the 7 from the gas 0.56 eV (77%) too low, the 5 splittings on the surface 0.29 eV (31%) too low and the 3 recombinations 0.28 eV (22%) too high. In rev-vdW-DF2, 29 differences between them of over 0.2 eV (0.87 on average) were 58% off, and 86% had the right sign. So rev-vdW-DF2 missed our pass mark (0.2 eV and 25%, with differences under 50% off and 85% right in sign). RPBE met it. Trends between faces are barely tested. No measured case had a halogen, a precursor or a large ligand, or was on Mo or a silicide.", "In all 26 whole reactions that were checked against tabulated enthalpies (of metal halides, carbonyls and RuO₄), all four methods put the way from the gaseous precursor to the film too far uphill, by a mean 1.6 to 1.9 eV a molecule (47% to 57% of the mean size). Their spread doesn't show this error, and how it's shared among the steps is unknown.", "A random 162 steps were searched again on PET-MAD alone, about three times as hard and from another seed. In rev-vdW-DF2 its top was over 0.1 eV lower (about 14% of a typical barrier) in 24, and that much higher in 11. Only 10 of the lower ones were converged saddles that lead to the products, and those were at most 0.5 eV lower.", "As a test of the program alone, VASP made r²SCAN+rVV10 single points on the same structures for 1099 steps of smaller fragments without spin. Its barriers differed from our DFT code's by a mean 0.004 eV (0.6% of their mean size), and by at most 0.03."], "outcome": "The top is a saddle that was converged on DFT's forces, with a negative curvature along its mode. DFT relaxations from its two sides gave the structures before and after it. Those could stop at 0.05 eV/Å, so either may be a shelf and no true minimum.", "top_above_the_reactants_eV": {"rev-vdW-DF2": 0.65, "r²SCAN+rVV10": 0.72, "optB88-vdW": 0.66, "RPBE": 0.78, "range": "0.13 eV, 19% of their mean size (0.07 eV without RPBE)"}, "reaction_energy_eV": {"rev-vdW-DF2": -0.96, "r²SCAN+rVV10": -0.76, "optB88-vdW": -0.95, "RPBE": -1.35, "range": "0.59 eV, 59% of their mean size (0.20 eV without RPBE)", "signs": "agree"}, "rates": {"about": "By transition-state theory, at kT/h over the highest in free energy of the top and the two sides, with no tunnelling, diffusion or count of equivalent paths. Where two fragments meet, a constant is per site, and is to be multiplied by both coverages. The adsorbate's atoms vibrate harmonically on a rigid slab, with imaginary modes and those under 50 cm⁻¹ raised to that, which understates the entropy of what is loosely bound.", "°C": [200, 300, 400], "forward": {"rev-vdW-DF2_zero_point_change_to_the_top_eV": -0.03, "rev-vdW-DF2_prefactor_over_the_top_at_300_°C_per_s": "4.9e+12", "log10_rate_constant_per_s": {"rev-vdW-DF2": [6.1, 7.3, 8.1], "r²SCAN+rVV10": [5.3, 6.6, 7.6], "optB88-vdW": [6.0, 7.2, 8.0], "RPBE": [4.7, 6.1, 7.1], "range": [1.4, 1.2, 1.0], "range_without_RPBE": [0.8, 0.7, 0.5]}}, "backward": {"rev-vdW-DF2_zero_point_change_to_the_top_eV": -0.03, "rev-vdW-DF2_prefactor_over_the_top_at_300_°C_per_s": "6.1e+11", "log10_rate_constant_per_s": {"rev-vdW-DF2": [-5.0, -2.1, 0.0], "r²SCAN+rVV10": [-3.7, -1.0, 0.9], "optB88-vdW": [-5.0, -2.1, 0.0], "RPBE": [-10.5, -6.6, -3.9], "range": [6.8, 5.6, 4.8], "range_without_RPBE": [1.3, 1.1, 0.9]}}}, "in_rev-vdW-DF2": {"apart": {"MoOF4*": "Mo to 4 Mo; F to 1 Mo (×3); O to 3 Mo", "B*": "B to 4 Mo", "MoOF3*": "Mo to 4 Mo; F to 1 Mo (×2); O to 1 Mo", "BF*": "B to 4 Mo"}, "along_the_path": {"before": {"eV_against_the_top_on_the_structures_mesh": -0.3, "parting_Mo1–F4_Å": 1.87, "forming_F4–B7_Å": 3.1, "bonded": "Mo to 4 Mo; F to 1 Mo (×3); O to 3 Mo; B to 4 Mo"}, "top": {"eV_against_the_top_on_the_structures_mesh": 0.0, "parting_Mo1–F4_Å": 1.98, "forming_F4–B7_Å": 2.05, "bonded": "Mo to 4 Mo; F to 1 Mo (×3); O to 3 Mo; B to 4 Mo"}, "after": {"eV_against_the_top_on_the_structures_mesh": -1.21, "parting_Mo1–F4_Å": 3.56, "forming_F4–B7_Å": 1.33, "bonded": "Mo to 4 Mo; F to 2 Mo; F to 1 Mo; O to 3 Mo; B to 4 Mo"}}, "at_the_top": {"bonds_to_the_slab_Å": {"Mo1–Mo(s)": [2.58, 2.72, 2.82, 3.23], "F2–Mo(s)": [2.22], "F3–Mo(s)": [2.1], "F5–Mo(s)": [2.31], "O6–Mo(s)": [2.07, 2.08, 2.09], "B7–Mo(s)": [2.1, 2.16, 2.45, 2.5]}, "own_bonds_Å": {"Mo1–F2": 2.04, "Mo1–F3": 2.13, "Mo1–F4": 1.98, "Mo1–F5": 1.99, "Mo1–O6": 2.28}, "bader_charge_e": -2.57, "bader_charges_e": {"Mo1": 1.54, "F2": -0.66, "F3": -0.68, "F4": -0.64, "F5": -0.66, "O6": -1.08, "B7": -0.4}, "work_function_eV": {"clean": 4.84, "with_it": 5.26}, "d_band_centre_of_the_bonded_atoms_when_clean_eV": -0.21, "largest_move_of_a_slab_atom_Å": 0.21, "wavenumbers_cm-1": "246i 63 93 149 163 183 209 221 253 265 283 313 350 365 380 434 451 481 491 523 544", "structure_Å": "Mo1 0.00 0.00 2.11; F2 -1.76 -1.01 2.24; F3 -1.62 1.38 2.18; F4 0.82 1.58 2.99; F5 1.81 -0.76 2.43; O6 0.11 -2.12 1.29; B7 1.47 2.53 1.30; Mo(s) -2.14 1.41 0.15; Mo(s) -1.32 -1.23 0.07; Mo(s) 0.58 1.23 -0.08; Mo(s) 1.65 -1.24 0.18; Mo(s) -0.23 -3.77 0.09; Mo(s) -0.19 3.86 0.09; Mo(s) 3.31 1.40 0.07; Mo(s) 2.49 3.95 0.04"}}, "run_times": ["a search for a fragment's poses with the learned potential PET-MAD (70 atoms): 1,180 s on 16 vCPUs (AMD EPYC).", "a search for a step's saddles with the learned potential PET-MAD (71 atoms): 1,366 s on 16 vCPUs (AMD EPYC).", "rev-vdW-DF2 search for a saddle and its ends in our DFT code, with the learned potential PET-MAD choosing the steps (71 atoms): 1,660 s on 16 vCPUs (AMD EPYC).", "rev-vdW-DF2 relaxation of a slab in our DFT code (64 atoms): 29 s on 16 vCPUs (AMD EPYC).", "rev-vdW-DF2 single point on a slab in our DFT code, with a search for lower electronic states, 3 runs (64 to 71 atoms): 19 to 427 s each on 16 vCPUs (AMD EPYC, Intel Xeon).", "r²SCAN+rVV10 single point on a slab in our DFT code, with a search for lower electronic states, 2 runs (64 to 71 atoms): 123 to 300 s each on 16 vCPUs (AMD EPYC, Intel Xeon).", "optB88-vdW single point on a slab in our DFT code, with a search for lower electronic states, 2 runs (64 to 71 atoms): 37 to 81 s each on 16 vCPUs (AMD EPYC).", "RPBE single point on a slab in our DFT code, with a search for lower electronic states, 2 runs (64 to 71 atoms): 32 to 58 s each on 16 vCPUs (AMD EPYC).", "searches for saddles and their ends with a learned potential, and not DFT (71 atoms): 24 s on one shared H100.", "rev-vdW-DF2 force constants of an adsorbate by finite differences in our DFT code, 2 runs (71 atoms): 515 to 520 s each on 16 vCPUs (AMD EPYC)."]}